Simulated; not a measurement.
{"defect": "interstitial O", "place": "4.4 Å into the amorphous Si₂N₂O from interface 1, Si(001) under Si₂N₂O", "stack": "Si₂N₂O on Si(001)", "series": ["interstitial O in a stack of Si₂N₂O on Si(001), by its depth at interface 2, Si(001) under Si₂N₂O"], "model": "The clean cell has 244 atoms and is 11.5 × 11.5 Å in the plane. It repeats 18 Å of Si and 10 Å of amorphous Si₂N₂O, with no vacuum. In the plane the Si has r²SCAN's lattice constant (a = 5.444 Å). The film is one small, fully bonded network of about 2.9 g/cm³, which stands in for the glass. The channel's atoms with one, two and three bonds to O or N number 2, 6 and 1 at interface 1, and 2, 6 and 1 at interface 2. The cell is one of 48 networks that were annealed by switching bonds under a model of springs, with eight H atoms on chosen sorts of site. The learned potential PET-MAD relaxed the lowest, and r²SCAN chose among eight for a low energy, a clean gap, a small field in the channel and a usual density. The first choice broke bonds as it aged, and this is a later one. The cell was aged until 47 anneals and pushes with PET-MAD proposed nothing that r²SCAN put 0.01 eV lower. r²SCAN then relaxed its atoms and its period. A real interface has many local structures, and this is only one.", "method": "Plane-wave PAW DFT in our DFT code, with waves that fade out about a cutoff of 510 eV and end at 561, the one k-point (¼, ¼, ¼) and 0.01 eV of Gaussian smearing. The meta-GGA r²SCAN and the screened hybrid HSE06 each relaxed all the atoms, at a fixed lattice. The learned potential PET-MAD, which knows no charge, relaxed 154 starts near this site and proposed 26 forms. Rough neutral single points, and then the relaxed states' orbitals, suggested which charges could be stable with the Fermi level between about -1.6 and 2.7 eV on HSE06's scale below. No charge past ±4 was tried, nor past ±2 in a cell that differs from the clean one only by an O atom or an added H. r²SCAN relaxed the likeliest forms, and some that were built by rule, with the charge +1, 0, −1 or −2. In each charge that it held, it also relaxed any new form among the lowest two that another learned potential found from those forms and 32 or more distortions. That search had two rounds, whose starts and forms are counted together, repeats included. The second had more and other distortions, and handed up to twice as many forms to r²SCAN. HSE06 relaxed the lowest of them and further starts, with the charge +1, 0, −1 or −2. Each charge's lowest state was then solved again, in every functional, with a free spin and a search for lower electronic states. A charge counts only if it stays at the defect. Its periodic images are removed by this study's own solution of Komsa and Pasquarello's model, with a Gaussian charge and a fitted dipole between layers of calculated permittivity, lined up at the far atoms. As a check, HSE06 relaxed each state again in a cell of twice the area, without that search. A layer's band edges are calculated apart, in the same functional on a k-mesh, and lined up by the potential at its inner atoms. They are the bulk material's, and lack a thin layer's confinement, though a monolayer's are those of the lone sheet. A crystal's have r²SCAN's shift from spin–orbit coupling, which nothing else has, and a glass's lie in the tails of its bands. No energy has vibrations or temperature.", "known_errors": "Against 10 measured levels of dangling bonds at Si and SiC under SiO₂, HSE06 was 0.58 eV off on average (28% of the gap). That failed our check, as it did no better between like cases than predicting no change. On Si its +1/0 levels were on average 0.31 eV too low (28%), and its 0/−1 levels 0.13 eV too high (12%). On SiC those of a C adatom over a second-layer C, which may not be the measured centre, were 2.01 eV too high (62%). Against 46 measured levels of main-group defects in bulk crystals, placed in the middle of such stacks' channels, HSE06 gave a value for 43, and was 0.13 eV off on average (7% of the gap). That missed our marks, but beat predicting no change between like cases. Against 24 measured levels of transition metals placed likewise, HSE06 was 0.18 eV off on average (13% of the gap). That passed our check. Against 9 measured levels in insulators, which are less surely assigned, HSE06 gave a value for 7, and was 0.54 eV off on average (8% of the insulator's calculated gap), mostly too low. That missed our marks, but beat predicting no change between like cases. Against 36 measured valence offsets at insulators, HSE06 was 0.73 eV off on average (36% of their size), mostly too low. That missed our marks, but beat predicting no change between like cases. HSE06's isotropic hyperfine couplings were a median of 22% from 9 measured ones. That missed our marks, but beat predicting no change between like cases. A 4×4 k-mesh moved r²SCAN's formation energies of seven defects by up to 0.03 eV (about 1%) in a stack on Si that is 12 Å wide, and a Si vacancy's by 0.18 eV (about 5%) in one of 11 Å. The search for forms had one round unless the method says two, and it can miss a lower one, above all in a glass. After one round, a harder search put some charge over 0.1 eV lower in r²SCAN in 18 of 70 random defects, by 0.55 eV on average (19% of those formation energies) and up to 1.3. After two, a third round did so in 8 of 50 others, by 0.47 eV on average (23% of those formation energies) and up to 1.0. A state with fewer than two unpaired electrons had our DFT code's light search for lower electronic states, and its standard one lowered none of 180 such states. In 139 defects, VASP's r²SCAN levels on the same structures differed by 0.02 eV on average (0.8% of the first layer's HSE06 gap).", "notes": ["In HSE06 these atoms have left their sites in the clean stack, by up to 1.7 Å: in charge 0, N129. The energies and levels of such a charge include that rearrangement.", "A cell of twice the area moves HSE06's energy of charge −2 by -0.15 eV, so the values aren't converged to better than that.", "The defect may have further levels in its own layer's wider gap, since a charge whose orbital lies in the bands of Si can't be kept on it here.", "At a level outside the gap of Si, one of the two charges would in time give its carrier to those bands. It stays at the defect here, since this thin cell's gap is wider or its own atoms hold it."], "conventions": "Edges, levels and orbitals count from each functional's own valence edge of Si, where that layer comes nearest to the defect. A formation energy has the Fermi level there, and exchanges atoms with O₂ molecules. Atoms keep their numbers in the clean stack. The near atoms' places count from the defect's centre, with z across the layers. Each is at its periodic image nearest that, so a bond may cross the cell's edge. An IAO charge is an atom's charge in our DFT code's intrinsic atomic orbitals. A distortion includes any shift of whole layers against each other, which so small a cell can exaggerate.", "band_edges_eV": {"HSE06": {"Si": {"valence": 0.0, "conduction": 1.13}, "amorphous Si₂N₂O": {"valence": -1.65, "conduction": 3.35}}, "HISS": {"Si": {"valence": 0.0, "conduction": 1.41}, "amorphous Si₂N₂O": {"valence": -1.96, "conduction": 3.93}}, "TASK": {"Si": {"valence": 0.0, "conduction": 1.0}, "amorphous Si₂N₂O": {"valence": -1.54, "conduction": 3.76}}, "r²SCAN": {"Si": {"valence": 0.0, "conduction": 0.76}, "amorphous Si₂N₂O": {"valence": -1.29, "conduction": 2.78}}, "G₀W₀ from HSE06, in the bulk crystal, on HSE06's scale, with no like correction to the defect's levels": {"known_error": "G₀W₀'s edges aren't shown to be better than the hybrids'. It has no vertex terms or vibrations, its gap of Si is 1.41 eV, or 26% over the 1.12 measured at room temperature, and a start from r²SCAN made seven crystals' gaps 6 to 15% narrower.", "Si": {"valence": -0.55, "conduction": 0.86}}}, "lowest held charges as the Fermi level rises through the gap of Si": {"HSE06": ["0"], "HISS": ["0"], "TASK": ["0"], "r²SCAN": ["0"]}, "charge_transition_levels": [{"charges": "0/−1", "eV": {"HSE06": 2.68, "HISS": 2.94, "TASK": 2.13, "r²SCAN": 2.26}, "against Si": {"over the conduction edge": ["HSE06", "HISS", "TASK", "r²SCAN"]}, "in_HSE06": {"both_charges_can_be_the_lowest": false, "mass_weighted_distortion_angstrom_root_u": 14.3, "note": "The two charges differ in their bonds, so the distortion and any relaxation energy include that rebonding, which may have a barrier.", "from the edges of Si, eV": {"over_valence": 2.68, "under_conduction": -1.56}, "from the edges of amorphous Si₂N₂O, eV": {"over_valence": 4.34, "under_conduction": 0.67}, "eV in a cell of twice the area": 2.48}}, {"charges": "0/−2", "eV": {"HSE06": 1.51, "HISS": 1.77, "TASK": 1.05, "r²SCAN": 1.21}, "against Si": {"over the conduction edge": ["HSE06", "HISS", "TASK", "r²SCAN"]}, "in_HSE06": {"both_charges_can_be_the_lowest": true, "mass_weighted_distortion_angstrom_root_u": 14.4, "note": "The two charges differ in their bonds, so the distortion and any relaxation energy include that rebonding, which may have a barrier.", "from the edges of Si, eV": {"over_valence": 1.51, "under_conduction": -0.39}, "from the edges of amorphous Si₂N₂O, eV": {"over_valence": 3.17, "under_conduction": 1.84}, "eV in a cell of twice the area": 1.41}}, {"charges": "−1/−2", "eV": {"HSE06": 0.35, "HISS": 0.6, "TASK": -0.03, "r²SCAN": 0.15}, "against Si": {"in the gap": ["HSE06", "HISS", "r²SCAN"], "under the valence edge": ["TASK"]}, "in_HSE06": {"both_charges_can_be_the_lowest": false, "mass_weighted_distortion_angstrom_root_u": 2.0, "from the edges of Si, eV": {"over_valence": 0.35, "under_conduction": 0.78}, "from the edges of amorphous Si₂N₂O, eV": {"over_valence": 2.0, "under_conduction": 3.01}, "at the fixed atoms of charge −1": {"vertical_level_eV": 1.45, "relaxation_energy_eV": 1.1}, "eV in a cell of twice the area": 0.33}}], "U = E(q+1) + E(q−1) − 2E(q), in eV, by q": {"−1": {"HSE06": -2.33, "HISS": -2.34, "TASK": -2.17, "r²SCAN": -2.11}}, "charge_states": [{"charge": "0", "formation_energy_eV": {"HSE06": -1.79, "HISS": -2.03, "r²SCAN": -1.91}, "in_HSE06": {"net_spin_moment_mu_B": 0, "atoms": [{"atom": "O245", "bonds_angstrom": {"Si202": 1.575, "Si211": 1.636}, "bond_angles_degrees": [137.7], "iao_charge": -0.87}, {"atom": "N126", "bonds_angstrom": {"Si193": 1.709, "Si209": 1.725, "Si211": 1.757}, "bond_angles_degrees": [107.4, 113.7, 132.8], "iao_charge": -1.12, "iao_charge_in_the_clean_stack": -1.13}, {"atom": "Si179", "bonds_angstrom": {"N143": 1.67, "N167": 1.687, "N164": 1.738, "O241": 1.792}, "bond_angles_degrees": [101.2, 105.8, 107.2, 108.7, 108.9, 124.2], "iao_charge": 1.55, "iao_charge_in_the_clean_stack": 1.51}, {"atom": "N129", "bonds_angstrom": {"N152": 1.463, "Si202": 1.686, "Si209": 1.728}, "bond_angles_degrees": [112.9, 113.0, 115.0], "iao_charge": -0.78, "iao_charge_in_the_clean_stack": -1.08}, {"atom": "Si211", "bonds_angstrom": {"O245": 1.636, "N140": 1.671, "N161": 1.729, "N126": 1.757}, "bond_angles_degrees": [95.5, 105.3, 107.7, 113.2, 115.1, 117.8], "iao_charge": 1.56, "iao_charge_in_the_clean_stack": 1.51}, {"atom": "N152", "bonds_angstrom": {"N129": 1.463, "Si192": 1.667, "Si194": 1.739}, "bond_angles_degrees": [92.0, 110.6, 136.6], "iao_charge": -0.75, "iao_charge_in_the_clean_stack": -1.11}, {"atom": "Si202", "bonds_angstrom": {"O245": 1.575, "N129": 1.686, "N149": 1.697, "N163": 1.765}, "bond_angles_degrees": [91.6, 100.9, 105.8, 109.4, 118.5, 129.7], "iao_charge": 1.62, "iao_charge_in_the_clean_stack": 1.51}, {"atom": "N155", "bonds_angstrom": {"Si216": 1.606, "Si191": 1.619}, "bond_angles_degrees": [108.0], "iao_charge": -1.2, "iao_charge_in_the_clean_stack": -1.14}], "new_bonds_angstrom": {"N126–Si211": 1.76, "N129–N152": 1.46, "Si179–O241": 1.79, "Si202–O245": 1.57, "Si211–O245": 1.64}, "broken_bonds_angstrom": {"N126–Si179": 3.49, "N129–Si211": 3.31, "N152–Si202": 2.63, "N155–Si211": 2.68}, "largest_move_of_a_host_atom_angstrom": {"within 5 Å": 1.71, "beyond": 1.21}, "included_correction_for_periodic_images_eV": -0.04, "near_atoms_angstrom": {"O245": [0.0, 0.0, 0.0], "Si202": [-0.65, 0.55, 1.32], "Si211": [1.11, -1.12, -0.43], "O224": [-2.02, -1.01, -0.93], "N126": [1.17, -1.91, 1.14], "N129": [0.71, 0.68, 2.32], "N155": [0.95, 0.93, -2.14], "N161": [0.41, -2.11, -1.66], "N140": [2.65, -0.53, -0.69], "N149": [-1.46, 2.04, 1.27], "Si196": [-1.19, -2.4, -1.1], "Si209": [1.7, -0.74, 2.29], "Si191": [2.39, 1.02, -1.4], "N163": [-1.92, -0.15, 2.34], "N153": [2.58, 2.18, -0.12], "N148": [-1.4, -3.05, 0.54], "Si193": [0.15, -3.28, 1.26], "N143": [3.23, -0.03, 1.89], "Si216": [0.76, 2.26, -3.03], "N152": [0.39, 1.19, 3.65], "Si192": [1.15, 2.64, 3.34], "Si194": [0.52, -0.08, 4.83], "Si179": [4.42, -1.17, 2.16], "N167": [4.99, -2.24, 0.98], "N164": [3.96, -2.15, 3.52], "O241": [-5.75, -0.13, 2.63]}}, "change of HSE06's formation energy in a cell of twice the area, eV": 0.06, "higher_forms_without_the_electronic_search": {"r²SCAN": [{"eV_higher": 0.34, "net_spin_moment_mu_B": 0, "new_bonds_angstrom": {"N129–N152": 1.49, "Si202–O245": 1.59, "Si211–O245": 1.61}, "broken_bonds_angstrom": {"N129–Si211": 3.74, "N152–Si202": 2.68}}, {"eV_higher": 2.21, "net_spin_moment_mu_B": 0, "new_bonds_angstrom": {"N155–O245": 1.45, "Si211–O245": 1.67}, "broken_bonds_angstrom": {"N155–Si211": 2.38}}, {"eV_higher": 2.3, "net_spin_moment_mu_B": 0, "new_bonds_angstrom": {"N153–Si206": 2.22, "N153–O245": 1.45, "Si212–O245": 1.67}, "broken_bonds_angstrom": {"N153–Si212": 2.52}}, {"eV_higher": 3.47, "net_spin_moment_mu_B": 0, "new_bonds_angstrom": {"N129–O245": 1.51, "Si202–O245": 1.74}}]}}, {"charge": "−1", "formation_energy_eV": {"HSE06": 0.89, "HISS": 0.9, "r²SCAN": 0.35}, "in_HSE06": {"net_spin_moment_mu_B": 1, "atoms": [{"atom": "O245", "bonds_angstrom": {"Si211": 1.662, "Si193": 1.742, "Si196": 1.854}, "bond_angles_degrees": [93.3, 93.4, 141.3], "iao_charge": -0.85}, {"atom": "N126", "bonds_angstrom": {"Si209": 1.796, "Si179": 1.8, "Si193": 1.981}, "bond_angles_degrees": [81.0, 111.9, 167.1], "iao_charge": -0.73, "iao_charge_in_the_clean_stack": -1.13}, {"atom": "N129", "bonds_angstrom": {"Si202": 1.618, "Si209": 1.624}, "bond_angles_degrees": [107.4], "iao_charge": -1.14, "iao_charge_in_the_clean_stack": -1.08}, {"atom": "Si211", "bonds_angstrom": {"O245": 1.662, "N161": 1.726, "N140": 1.728, "N155": 1.747}, "bond_angles_degrees": [86.2, 92.0, 108.3, 113.1, 123.4, 138.1], "iao_charge": 1.57, "iao_charge_in_the_clean_stack": 1.51}], "new_bonds_angstrom": {"Si193–O245": 1.74, "Si196–O245": 1.85, "Si211–O245": 1.66}, "broken_bonds_angstrom": {"N129–Si211": 2.76}, "largest_move_of_a_host_atom_angstrom": {"within 5 Å": 0.93, "beyond": 0.28}, "hirshfeld_spins": {"N126": 0.7}, "hyperfine_couplings_MHz": [{"atom": "N126", "isotope": "N-14", "isotropic": 33.8, "principal_values": [-6.5, -6.2, 114.1]}, {"atom": "Si179", "isotope": "Si-29", "isotropic": 25.7, "principal_values": [24.1, 26.2, 26.8]}, {"atom": "Si209", "isotope": "Si-29", "isotropic": 24.2, "principal_values": [23.2, 24.4, 25.0]}, {"atom": "N140", "isotope": "N-14", "isotropic": 10.5, "principal_values": [8.6, 8.7, 14.3]}], "localised_orbitals": [{"eV": 1.14, "spin": "down", "filling": 0.0, "share_on_the_near_atoms": 0.79, "largest_shares": {"N126": 0.66}}], "included_correction_for_periodic_images_eV": 0.13, "near_atoms_angstrom": {"O245": [0.13, -1.56, 0.15], "Si211": [0.91, -0.76, -1.09], "N129": [0.82, 0.56, 1.33], "N155": [0.92, 0.83, -1.81], "O224": [-2.0, -0.94, -0.85], "Si202": [-0.49, 0.92, 2.2], "N140": [2.59, -0.67, -0.7], "Si196": [-1.11, -2.34, -0.98], "Si209": [1.74, -0.43, 2.23], "N161": [0.24, -1.97, -2.12], "Si191": [2.53, 0.99, -1.22], "N149": [-1.42, 2.18, 1.54], "N163": [-1.94, -0.01, 2.53], "Si193": [0.27, -2.98, 1.15], "N126": [1.98, -2.09, 1.57], "N153": [2.68, 2.21, -0.06], "N148": [-1.41, -3.16, 0.59], "Si179": [3.71, -1.62, 1.81]}}, "change of HSE06's formation energy in a cell of twice the area, eV": -0.13}, {"charge": "−2", "formation_energy_eV": {"HSE06": 1.24, "HISS": 1.5, "r²SCAN": 0.5}, "in_HSE06": {"net_spin_moment_mu_B": 0, "atoms": [{"atom": "O245", "bonds_angstrom": {"Si211": 1.647, "Si196": 1.79, "Si193": 1.812}, "bond_angles_degrees": [95.4, 95.5, 135.9], "iao_charge": -0.85}, {"atom": "N129", "bonds_angstrom": {"Si202": 1.612, "Si209": 1.635}, "bond_angles_degrees": [108.2], "iao_charge": -1.15, "iao_charge_in_the_clean_stack": -1.08}, {"atom": "Si211", "bonds_angstrom": {"O245": 1.647, "N140": 1.718, "N161": 1.726, "N155": 1.753}, "bond_angles_degrees": [86.5, 91.4, 110.9, 112.9, 123.6, 135.8], "iao_charge": 1.58, "iao_charge_in_the_clean_stack": 1.51}], "new_bonds_angstrom": {"Si193–O245": 1.81, "Si196–O245": 1.79, "Si211–O245": 1.65}, "broken_bonds_angstrom": {"N129–Si211": 2.83}, "largest_move_of_a_host_atom_angstrom": {"within 5 Å": 0.99, "beyond": 0.27}, "included_correction_for_periodic_images_eV": 0.51, "near_atoms_angstrom": {"O245": [0.1, -1.49, 0.11], "Si211": [0.91, -0.75, -1.11], "N129": [0.83, 0.61, 1.37], "N155": [0.91, 0.85, -1.83], "O224": [-2.02, -0.92, -0.85], "Si202": [-0.5, 0.93, 2.22], "Si196": [-1.1, -2.31, -0.94], "N140": [2.59, -0.63, -0.75], "Si209": [1.71, -0.5, 2.19], "N161": [0.24, -1.96, -2.15], "Si191": [2.53, 1.01, -1.26], "N149": [-1.44, 2.17, 1.56], "Si193": [0.39, -2.93, 1.18], "N163": [-1.94, -0.02, 2.55], "N126": [1.94, -2.09, 1.57], "N148": [-1.37, -3.13, 0.62], "N153": [2.68, 2.2, -0.08]}}, "change of HSE06's formation energy in a cell of twice the area, eV": -0.15, "higher_forms_without_the_electronic_search": {"r²SCAN": [{"eV_higher": 0.78, "net_spin_moment_mu_B": 0, "new_bonds_angstrom": {"N129–Si192": 1.84, "Si209–O245": 1.81, "Si211–O245": 1.6}, "broken_bonds_angstrom": {"N129–Si211": 3.44}}]}}], "charges_tried_and_not_held": {"HSE06": {"+1": "a hole lay in the stack's own filled states, wholly or in part"}, "r²SCAN": {"+1": "a hole lay in the stack's own filled states, wholly or in part"}}, "agreement_of_the_functionals": {"formation_energies_of_one_sign": "3 of 3"}, "run_times": ["r²SCAN relaxation in our DFT code, 22 runs (244 to 245 atoms): 43 to 635 s each on 16 vCPUs (AMD EPYC, AMD EPYC 9755, Intel Xeon).", "search of the defect's forms with the learned potential PET-MAD, 2 runs (245 atoms): 677 to 1,032 s each on 16 vCPUs (Intel Xeon).", "r²SCAN single point with a search for lower states in our DFT code, 4 runs (244 to 245 atoms): 87 to 380 s each on 16 vCPUs (AMD EPYC, Intel Xeon).", "r²SCAN rough single points on the proposed forms in our DFT code, 7 runs (245 atoms): 38 to 240 s each on 16 vCPUs (AMD EPYC, Intel Xeon).", "relaxations with a learned potential, and not DFT, 6 runs (245 atoms): 5 to 16 s each on one shared H100.", "HSE06 relaxation in our DFT code, 5 runs (244 to 245 atoms): 251 to 1,563 s each on 16 vCPUs (AMD EPYC, Intel Xeon).", "HSE06 single point with a search for lower states in our DFT code (244 atoms): 364 s on 32 vCPUs (AMD EPYC).", "HSE06 single point with a search for lower states in our DFT code, 4 runs (245 atoms): 33 to 79 s each on one H100.", "HISS single point with a search for lower states in our DFT code, 3 runs (245 atoms): 44 to 49 s each on one H100.", "HISS single point with a search for lower states in our DFT code (244 atoms): 365 s on 32 vCPUs (AMD EPYC).", "TASK single point with a search for lower states in our DFT code, 3 runs (245 atoms): 11 to 15 s each on one H100.", "TASK single point with a search for lower states in our DFT code (244 atoms): 93 s on 16 vCPUs (AMD EPYC).", "r²SCAN relaxation in our DFT code (244 atoms): 13 s on one H100.", "HSE06 relaxation in our DFT code (488 atoms): 35 s on one H200.", "HSE06 relaxation in our DFT code, 3 runs (489 atoms): 37 to 73 s each on one H100."]}